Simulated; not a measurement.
{"material": "amorphous Hf₅₉Ti₂₃Zr₁₀Al₈ oxide", "family": "amorphous high-κ oxides", "design": {"base": "Hf", "second": "Al", "second_percent": 8, "third": "Zr", "third_percent": 10, "fourth": "Ti", "fourth_percent": 23, "nitrogen": 0}, "nominal_atomic_percent": {"Al": 2.7, "Hf": 19.93, "O": 66.22, "Ti": 7.77, "Zr": 3.38}, "method": "The learned potential PET-MAD-S 1.6 cooled 6 melts of about 100 atoms (starting temperature 3800 to 4500 K) at 84 to 98 K/ps, with its pressure corrected to DFT's, to 45% of their starting temperature, and then to 300 K in a few ps. r²SCAN+rVV10 then relaxed each glass's atoms and volume at 0 K. Springs kept the hot anions from pairing. So fast a quench leaves more disorder than a real glass has, and the composition may really crystallise or unmix. VASP then calculated the cells in r²SCAN+rVV10 at one k-point, without spin. A cell counts as relaxed if no force is over 0.15 eV/Å. A learned potential proposes how the ions follow a strain or a field, and directions in which it slides are pinned. That can leave one cell's modulus a fifth too high. The moduli are Voigt's averages, an upper bound. Neighbours are counted within 1.32 times the cation's usual distance to its three nearest anions, and their means are over the cations. The mean bond length averages each kind of bond's median. The formation energy is from the elements' crystals and molecules, whose runs had their own cutoff and k-meshes, with no correction. The electrons' responses are plain r²SCAN's. The spectrum is of independent electrons on a finer mesh, with the empty bands raised by HSE06's shift. Tauc's line is fitted where α is 30,000 to 200,000 per cm, and no gap is given where it ends well below the cells' lowest transitions. The index is at 633 nm, from ε∞ in a finite field, with that spectrum's dispersion.", "check_against_measurements": {"summary": "Against measurements on dense films and bulk glasses of oxides and oxynitrides, this method's mean error, and its root-mean-square error in a change, were: density 1% low and 5% (45 cases); Young's modulus 18% low and 21% (29 cases); index 1% high and 3% (34 cases); dielectric constant κ 3% low and 37% (76 cases); Tauc gap 13% low and 23% (31 cases, and 1 with no value). Over amorphous materials of all sorts, they were 1% high and 2% for 50 bond lengths, and 1% high and 13% for 53 coordination numbers. No formation energy or thermal conductivity was compared.", "properties": {"density": {"bar": "met", "least_change_taken_as_resolved": "12%"}, "Young's modulus": {"bar": "missed, with an error in a change of 21% (23% among films), against a bar of 11% and 64% for predicting no change", "least_change_taken_as_resolved": "26%"}, "refractive index": {"bar": "missed, with an error in a change of 4.1% among films, against a bar of 3.5% and 19% for predicting no change", "least_change_taken_as_resolved": "7%"}, "dielectric constant κ": {"bar": "missed, with an error in a change of 37% (45% among films), against a bar of 15% and 90% for predicting no change", "least_change_taken_as_resolved": "57%"}, "Tauc gap": {"bar": "missed, with an error in a change of 23%, against a bar of 9% and 39% for predicting no change", "least_change_taken_as_resolved": "26%"}, "mean bond length": {"bar": "missed, with an error in a change of 2.7% among films, against a bar of 2% and 22% for predicting no change", "least_change_taken_as_resolved": "4%"}, "mean coordination number": {"bar": "missed, with an error in a change of 13% (15% among films), against a bar of 10% and 69% for predicting no change", "least_change_taken_as_resolved": "17%"}}}, "density_g_per_cm3": {"mean": 7.552, "standard_error": 0.102, "cells": 6}, "youngs_modulus_gpa": {"mean": 148.658, "standard_error": 6.897, "cells": 6}, "refractive_index": {"mean": 2.16, "standard_error": 0.025, "cells": 4}, "static_dielectric_constant": {"mean": 21.083, "standard_error": 1.146, "cells": 4}, "tauc_gap_ev": {"mean": 4.322, "standard_error": 0.079, "cells": 4}, "mean_coordination": {"mean": 6.256, "standard_error": 0.086, "cells": 6}, "mean_bond_length_angstrom": {"mean": 2.063, "standard_error": 0.006, "cells": 6}, "formation_energy_ev_per_atom": {"mean": -3.59, "standard_error": 0.007, "cells": 6}, "reuss_lower_bound_on_youngs_modulus_gpa": 131.183, "neighbours": {"Al": {"O": {"number": 5.062, "median_distance_angstrom": 1.836}}, "Hf": {"O": {"number": 6.608, "median_distance_angstrom": 2.114}}, "O": {"Al": {"number": 0.204, "median_distance_angstrom": 1.836}, "Hf": {"number": 1.992, "median_distance_angstrom": 2.114}, "Ti": {"number": 0.661, "median_distance_angstrom": 1.941}, "Zr": {"number": 0.334, "median_distance_angstrom": 2.134}}, "Ti": {"O": {"number": 5.596, "median_distance_angstrom": 1.941}}, "Zr": {"O": {"number": 6.65, "median_distance_angstrom": 2.134}}}, "spectrum": {"note": "Near and below the gap it includes the defect states that so fast a quench leaves.", "photon_energy_ev": [3.3, 3.8, 4.3, 4.8, 5.3, 5.8, 6.3, 6.8, 7.3], "epsilon_2": [0.0, 0.001, 0.027, 0.32, 1.164, 2.074, 2.559, 3.209, 4.058]}, "notes_on_the_results": {"remarks": ["HSE06's highest filled and lowest empty levels at Γ, which may be a defect's, lie 4.16, 3.93, 3.93, 4.52 eV apart in the cells. It puts the six levels on each side of the gap 1.24 eV further apart, on average, than r²SCAN does.", "Tauc's line is fitted to the cells' mean r²SCAN spectrum of independent electrons, raised by that much, where α is 30,000 to 200,000 cm⁻¹. α first reaches 10,000 cm⁻¹ at 4.55 eV and 100,000 cm⁻¹ at 5.25 eV.", "The cells' own indices are 2.189, 2.118, 2.213, 2.117, and those cells' mean density is 7.589 g/cm³."]}, "run_times": ["melt and quench on the learned potential PET-MAD-S 1.6 (with VASP's single points, to correct its pressure), 6 runs (98 to 103 atoms): 6,968 to 8,003 s each on 4 vCPUs (AMD EPYC).", "r²SCAN+rVV10 relaxation in VASP, 6 runs (98 to 103 atoms): 439 to 1,124 s each on 16 vCPUs (AMD EPYC, Intel Xeon).", "r²SCAN response to a field in VASP, 4 runs (98 to 101 atoms): 966 to 1,904 s each on 16 vCPUs (AMD EPYC, Intel Xeon).", "r²SCAN+rVV10 force constants in VASP, 4 runs (98 to 101 atoms): 666 to 792 s each on 16 vCPUs (AMD EPYC, Intel Xeon).", "r²SCAN+rVV10 elastic constants in VASP, 6 runs (98 to 103 atoms): 1,108 to 2,405 s each on 16 vCPUs (AMD EPYC, Intel Xeon).", "HSE06 levels in VASP, 4 runs (98 to 101 atoms): 200 to 380 s each on 16 vCPUs (AMD EPYC, Intel Xeon).", "r²SCAN optical spectrum in VASP, 4 runs (98 to 101 atoms): 517 to 1,317 s each on 16 vCPUs (AMD EPYC, Intel Xeon)."]}